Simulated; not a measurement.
{"formula": "SiC", "space_group": "P6_3mc", "property": "a dopant's or impurity's charge states, levels and formation energy", "of": {"defect": "Zn on C's site", "site": ["C", "2b", "1/3", "2/3", 0.4381]}, "series": ["Guests on C's site in SiC (P6_3mc)", "Zn on C's site in different crystals"], "results": {"r²SCAN": {"method": {"name": "r²SCAN supercell at one k-point, searched from several starting structures in PBEsol, corrected for its size, and set against HSE06's band edges, with the energies of the states that are stable or nearly so from a larger supercell of 184 atoms", "program": "VASP 6.6.1 for the supercells and the alignment of the band edges, and our DFT code for the host's permittivities, gap in HSE06 and competing phases, with our own scripts for the search, the relaxations and the size correction", "known_error": "As it's run here, against 16 measured levels of s and p elements on a site (12 in Si or Ge), this method was 0.09 eV off on average, or 7% of the gap (34% at worst), where guessing mid-gap is 31% off. That passed our mark. It gave no value for 2 more. The tests of the method as it's run here weren't blind: the calculation, and our rules for which values count, were refined after results on those cases had been seen, though nothing was fitted to them. Formation energies were checked only for 8 interstitial 3d metals in Si, and were 0.43 eV (16%) from measured ones on average, and mostly too low.", "formation_energies": "They are VASP's, all lowered by 0.04 eV, which is our DFT code's difference from it on single points at a charge of +1, each with its own elements. That is because VASP's PAW files here are lighter."}, "values": {"host_band_gap_in_HSE06_eV": 3.14, "stable_charges": [4, 3, 2, 1, 0, -1, -2], "further_charges_may_be_stable": true, "transition_levels": [{"charges": "+4/+3", "above_valence_band_eV": 0.25, "below_conduction_band_eV": 2.89}, {"charges": "+3/+2", "above_valence_band_eV": 0.63, "below_conduction_band_eV": 2.51}, {"charges": "+2/+1", "above_valence_band_eV": 1.0, "below_conduction_band_eV": 2.14}, {"charges": "+1/0", "above_valence_band_eV": 1.72, "below_conduction_band_eV": 1.41}, {"charges": "0/-1", "above_valence_band_eV": 2.37, "below_conduction_band_eV": 0.76}, {"charges": "-1/-2", "above_valence_band_eV": 2.88, "below_conduction_band_eV": 0.26}], "formation_energy_with_fermi_level_at_valence_band_top_eV": {"+4": 3.15, "+3": 3.4, "+2": 4.03, "+1": 5.03, "0": 6.75, "-1": 9.13, "-2": 12.0}, "formation_energy_with_fermi_level_in_mid_gap_eV": 6.6, "growth_for_these_energies": {"favours_the_defect": "most", "chemical_potentials_from_elements_at_0_K_eV": {"Zn": 0.0, "C": -0.59}, "in_equilibrium_with": ["elemental Si", "elemental Zn"]}, "unpaired_electrons": {"+4": 0, "+3": 1, "+2": null, "+1": null, "0": null, "-1": 1, "-2": 0}}, "bader_charges": {"method": "Bader's partition of r²SCAN's density in our DFT code, on VASP's structures and spins, in units of e. They are usually much smaller than formal charges.", "by_the_cell's_charge": {"+4": {"guest": 0.17, "atom_that_it_replaces": -2.89, "nearest_neighbours": [{"element": "Si", "count": 3, "mean_charge": 2.62, "in_the_perfect_crystal": 2.9}, {"element": "C", "count": 3, "mean_charge": -2.75, "in_the_perfect_crystal": -2.89}]}, "+3": {"guest": -0.22, "atom_that_it_replaces": -2.89, "nearest_neighbours": [{"element": "Si", "count": 4, "mean_charge": 2.54, "in_the_perfect_crystal": 2.89}]}, "+2": {"guest": -0.47, "atom_that_it_replaces": -2.89, "nearest_neighbours": [{"element": "Si", "count": 4, "mean_charge": 2.48, "in_the_perfect_crystal": 2.89}]}, "+1": {"guest": -0.58, "atom_that_it_replaces": -2.89, "nearest_neighbours": [{"element": "Si", "count": 4, "mean_charge": 2.4, "in_the_perfect_crystal": 2.89}]}, "0": {"guest": -0.8, "atom_that_it_replaces": -2.89, "nearest_neighbours": [{"element": "Si", "count": 4, "mean_charge": 2.34, "in_the_perfect_crystal": 2.89}]}, "−1": {"guest": -0.94, "atom_that_it_replaces": -2.89, "nearest_neighbours": [{"element": "Si", "count": 4, "mean_charge": 2.25, "in_the_perfect_crystal": 2.89}]}, "−2": {"guest": -1.06, "atom_that_it_replaces": -2.89, "nearest_neighbours": [{"element": "Si", "count": 4, "mean_charge": 2.16, "in_the_perfect_crystal": 2.89}]}}}, "second_code": {"method": "Our DFT code repeated the stable states in r²SCAN as single points on VASP's structures and spins, with its own PAW files and its own energies of the elements. It then searched each for a lower electronic state, with the spin free and the atoms held. The structures, the band edges, any change in a larger supercell and any hydrogen-like estimate are taken from the first calculation, so those aren't checked.", "levels_above_valence_band": {"(+4/+3)": {"VASP_eV": 0.25, "dft_eV": 0.31, "difference_as_percent_of_the_gap": 1.9}, "(+3/+2)": {"VASP_eV": 0.63, "dft_eV": 0.65, "difference_as_percent_of_the_gap": 0.7}, "(+2/+1)": {"VASP_eV": 1.0, "dft_eV": 1.01, "difference_as_percent_of_the_gap": 0.4}, "(+1/0)": {"VASP_eV": 1.72, "dft_eV": 1.72, "difference_as_percent_of_the_gap": -0.2}, "(0/−1)": {"VASP_eV": 2.37, "dft_eV": 2.36, "difference_as_percent_of_the_gap": -0.5}, "(−1/−2)": {"VASP_eV": 2.88, "dft_eV": 2.85, "difference_as_percent_of_the_gap": -0.8}}, "formation_energy_from_the_elements_in_mid_gap": {"VASP_eV": 7.23, "dft_eV": 7.19, "difference_as_percent": -0.6}, "search_by_charge": {"+4": "It found no state more than 0.05 eV lower.", "+3": "It found no state more than 0.05 eV lower.", "+2": "It found no state more than 0.05 eV lower.", "+1": "It found no state more than 0.05 eV lower.", "0": "It found no state more than 0.05 eV lower.", "−1": "It found no state more than 0.05 eV lower.", "−2": "It found no state more than 0.05 eV lower."}}, "g0w0": {"method": "Our DFT code ran G₀W₀ from r²SCAN, without spin–orbit coupling, on the host's own cell, with a k-mesh of 6×6×2, and on the defect's closed shells, with the supercell's 96 sites and one k-point. A closed shell's quasiparticle gives the level with the atoms held, and our own code corrects that for the cell's size, taking its charge as a point. VASP's energy of the relaxation that follows is added where an electron leaves, and subtracted where one arrives. A level that takes several electrons at once is the mean of its steps. These levels weren't converged in the cell's size or checked against measurements, and a d or f level can depend strongly on the functional from which G₀W₀ starts.", "host's_gap_eV": 3.47, "levels": {"(+4/+3)": {"r²SCAN's_level_as_percent_of_HSE06's_gap": 8, "G₀W₀'s_level_above_its_valence_band_eV": 0.25, "as_percent_of_its_gap": 7, "steps": [{"from_charge": 4, "to_charge": 3, "G₀W₀'s_level_with_the_atoms_held_eV": 1.09, "r²SCAN's_relaxation_energy_eV": 0.87, "change_in_a_larger_supercell_eV": 0.02}]}, "(−1/−2)": {"r²SCAN's_level_as_percent_of_HSE06's_gap": 92, "G₀W₀'s_level_above_its_valence_band_eV": 2.95, "as_percent_of_its_gap": 85, "steps": [{"from_charge": -2, "to_charge": -1, "G₀W₀'s_level_with_the_atoms_held_eV": 2.66, "r²SCAN's_relaxation_energy_eV": 0.38, "change_in_a_larger_supercell_eV": -0.09}]}}}}, "HSE06": {"method": {"name": "HSE06 supercell at one k-point, with the atoms relaxed from where r²SCAN left them after a search in PBEsol, and corrected for its size, with r²SCAN's changes of energy in a larger supercell of 184 atoms", "program": "Our DFT code, after the semilocal runs in VASP 6.6.1, with our own scripts for the search, the relaxations and the size correction", "known_error": "As it's run here, against 18 measured levels of s and p elements on a site (13 in Si or Ge), this method was 0.08 eV off on average, or 9% of the gap (36% at worst), and mostly too high, where guessing mid-gap is 32% off. That passed our mark. The tests of the method as it's run here weren't blind: the calculation, and our rules for which values count, were refined after results on those cases had been seen, though nothing was fitted to them."}, "values": {"host_band_gap_eV": 3.14, "stable_charges": [4, 3, 2, 1, 0, -1, -2], "further_charges_may_be_stable": true, "transition_levels": [{"charges": "+4/+3", "above_valence_band_eV": 0.4, "below_conduction_band_eV": 2.74}, {"charges": "+3/+2", "above_valence_band_eV": 0.59, "below_conduction_band_eV": 2.55}, {"charges": "+2/+1", "above_valence_band_eV": 0.91, "below_conduction_band_eV": 2.23}, {"charges": "+1/0", "above_valence_band_eV": 1.62, "below_conduction_band_eV": 1.52}, {"charges": "0/-1", "above_valence_band_eV": 2.27, "below_conduction_band_eV": 0.87}, {"charges": "-1/-2", "above_valence_band_eV": 2.75, "below_conduction_band_eV": 0.39}], "capture_of_a_carrier": {"charge_before": 0, "captures": "hole", "zero_phonon_line_eV": 1.62, "relaxation_energy_eV": 0.32, "mean_phonon_energy_meV": 82, "huang_rhys_factor": 3.9, "classical_barrier_to_nonradiative_capture_eV": 1.32, "emission_peak_if_radiative_eV": 1.3, "emission_width_at_300_K_eV": 0.4}}}, "DD-RSH-CAM": {"method": {"name": "DD-RSH-CAM supercell at one k-point, with the atoms relaxed from where r²SCAN left them after a search in PBEsol, and corrected for its size, with r²SCAN's changes of energy in a larger supercell of 184 atoms", "program": "Our DFT code, after the semilocal runs in VASP 6.6.1, with our own scripts for the search, the relaxations and the size correction", "known_error": "As it's run here, against 16 measured levels of s and p elements on a site (13 in Si or Ge), this method was 0.10 eV off on average, or 10% of the gap (42% at worst), and mostly too high, where guessing mid-gap is 31% off. That passed our mark. It gave no value for 2 more. The tests of the method as it's run here weren't blind: the calculation, and our rules for which values count, were refined after results on those cases had been seen, though nothing was fitted to them."}, "values": {"host_band_gap_eV": 3.34, "stable_charges": [4, 3, 2, 1, 0, -1, -2], "further_charges_may_be_stable": true, "transition_levels": [{"charges": "+4/+3", "above_valence_band_eV": 0.55, "below_conduction_band_eV": 2.79}, {"charges": "+3/+2", "above_valence_band_eV": 0.8, "below_conduction_band_eV": 2.54}, {"charges": "+2/+1", "above_valence_band_eV": 1.12, "below_conduction_band_eV": 2.22}, {"charges": "+1/0", "above_valence_band_eV": 1.83, "below_conduction_band_eV": 1.51}, {"charges": "0/-1", "above_valence_band_eV": 2.47, "below_conduction_band_eV": 0.87}, {"charges": "-1/-2", "above_valence_band_eV": 2.94, "below_conduction_band_eV": 0.4}], "capture_of_a_carrier": {"charge_before": 0, "captures": "hole", "zero_phonon_line_eV": 1.83, "relaxation_energy_eV": 0.3, "mean_phonon_energy_meV": 82, "huang_rhys_factor": 3.6, "classical_barrier_to_nonradiative_capture_eV": 1.95, "emission_peak_if_radiative_eV": 1.53, "emission_width_at_300_K_eV": 0.38}}}}, "formation_energy_from_the_elements_in_mid_gap": {"about": "The guest comes from its element at 0 K, and any atom that it replaces returns to its own, so no compound limits their chemical potentials. The Fermi level is in the middle of HSE06's gap, and each method has its own lowest charge there. The elements have r²SCAN's structures and magnetic orders in each method, but for weak moments and moves worth under 0.05 eV, and any change that r²SCAN found in a larger supercell is added in each. Unless it's noted otherwise, the r²SCAN and rev-vdW-DF2 values are VASP's, shifted by our DFT code's difference from it on single points in r²SCAN. The HSE06 value comes from the same code and supercells as its levels, with no dispersion forces. The rev-vdW-DF2 value comes from single points in VASP on r²SCAN's structures and spins, at each charge within 0.5 eV of the lowest in r²SCAN. HSE06's and rev-vdW-DF2's formation energies haven't been checked against measurements.", "r²SCAN": {"program": "VASP, shifted towards our DFT code", "charge": 1, "energy_eV": 7.19}, "HSE06": {"program": "our DFT code", "charge": 1, "energy_eV": 7.55, "by_charge_with_fermi_level_at_valence_band_top_eV": {"+4": 4.09, "+3": 4.49, "+2": 5.08, "+1": 5.99, "0": 7.61, "−1": 9.87, "−2": 12.62}}, "rev-vdW-DF2": {"program": "VASP, shifted towards our DFT code", "charge": 1, "energy_eV": 7.1}, "agreement": {"on_the_sign": "they agree", "spread_eV": 0.45, "spread_as_percent_of_the_mean_size": 6}}, "explaining_quantities": {"about": "These are for the first supercell, and the charges that came out stable, except those whose energy is only an estimate. Each functional relaxes from the last one's structure, and stops once it's predicted to gain under 8 meV more (16 in r²SCAN, after its first step), so distances may be a few hundredths of an Å off its own minimum, or still the last one's. One k-point can split bonds that should be equal, by as much as 6% for a soft centre in a narrow gap, and so a splitting of that size doesn't show a real distortion. A guest's move off its site may be false too. Orbitals are Kohn–Sham ones at the supercell's one k-point, which misses the band edges, and count from that functional's own valence-band top with no correction for the cell's charge, so they aren't transition levels. The nearest atoms needn't all be bonded.", "host_band_edges_on_r²SCAN's_structure_with_the_mean_potentials_aligned": {"r²SCAN": {"valence_band_top_eV": 0.0, "conduction_band_bottom_eV": 2.61}, "HSE06": {"valence_band_top_eV": -0.48, "conduction_band_bottom_eV": 2.66}}, "host_static_permittivity_in_r²SCAN_principal_values": [9.8, 9.8, 10.4], "r²SCAN": {"moments_and_shares": "within VASP's atomic spheres", "nearest_atoms_of_the_replaced_atom_Å": {"Si": [1.88, 1.88, 1.88, 1.89]}, "by_charge": {"+4": {"nearest_atoms_Å": {"C": [2.14, 2.15, 2.15], "Si": [2.26, 2.26, 2.26, 2.65, 2.65, 2.65]}, "guest_off_its_site_Å": 1.3, "largest_move_of_a_host_atom_Å": 0.39, "the_cell's_moment_μB": 0, "highest_filled_orbital": {"eV": -0.37, "percent_on_the_guest": 0}, "lowest_empty_orbital": {"eV": 1.61, "percent_on_the_guest": 19}}, "+3": {"no_atom_moved_in_this_functional": true, "nearest_atoms_Å": {"Si": [2.22, 2.3, 2.3, 2.34]}, "guest_off_its_site_Å": 0.12, "largest_move_of_a_host_atom_Å": 0.43, "the_cell's_moment_μB": 1, "moment_on_the_guest_μB": 0.17, "highest_filled_orbital": {"eV": 0.52, "percent_on_the_guest": 27}, "lowest_empty_orbital": {"eV": 1.09, "percent_on_the_guest": 28}}, "+2": {"is_settled": false, "nearest_atoms_Å": {"Si": [2.2, 2.2, 2.24, 2.27]}, "guest_off_its_site_Å": 0.08, "largest_move_of_a_host_atom_Å": 0.37, "the_cell's_moment_μB": 2, "moment_on_the_guest_μB": 0.36, "highest_filled_orbital": {"eV": 0.58, "percent_on_the_guest": 29}, "lowest_empty_orbital": {"eV": 1.21, "percent_on_the_guest": 29}}, "+1": {"is_settled": false, "no_atom_moved_in_this_functional": true, "nearest_atoms_Å": {"Si": [2.2, 2.2, 2.2, 2.21]}, "guest_off_its_site_Å": 0.01, "largest_move_of_a_host_atom_Å": 0.33, "the_cell's_moment_μB": 3, "moment_on_the_guest_μB": 0.54, "highest_filled_orbital": {"eV": 0.87, "percent_on_the_guest": 28}, "lowest_empty_orbital": {"eV": 1.58, "percent_on_the_guest": 28}}, "0": {"is_settled": false, "nearest_atoms_Å": {"Si": [2.12, 2.16, 2.16, 2.18]}, "guest_off_its_site_Å": 0.07, "largest_move_of_a_host_atom_Å": 0.29, "the_cell's_moment_μB": 2, "moment_on_the_guest_μB": 0.38, "highest_filled_orbital": {"eV": 1.21, "percent_on_the_guest": 30}, "lowest_empty_orbital": {"eV": 1.83, "percent_on_the_guest": 31}}, "-1": {"nearest_atoms_Å": {"Si": [2.1, 2.11, 2.12, 2.13]}, "guest_off_its_site_Å": 0.05, "largest_move_of_a_host_atom_Å": 0.25, "the_cell's_moment_μB": 1, "moment_on_the_guest_μB": 0.2, "highest_filled_orbital": {"eV": 1.5, "percent_on_the_guest": 32}, "lowest_empty_orbital": {"eV": 2.14, "percent_on_the_guest": 32}}, "-2": {"nearest_atoms_Å": {"Si": [2.08, 2.08, 2.08, 2.1]}, "guest_off_its_site_Å": 0.01, "largest_move_of_a_host_atom_Å": 0.2, "the_cell's_moment_μB": 0, "highest_filled_orbital": {"eV": 1.82, "percent_on_the_guest": 32}, "lowest_empty_orbital": {"eV": 3.12, "percent_on_the_guest": 4}}}}, "HSE06": {"moments_and_shares": "Hirshfeld's and Voronoi's, in our DFT code", "nearest_atoms_of_the_replaced_atom_Å": {"Si": [1.88, 1.88, 1.88, 1.89]}, "by_charge": {"+4": {"nearest_atoms_Å": {"C": [2.13, 2.13, 2.13], "Si": [2.28, 2.28, 2.28, 2.64, 2.64, 2.64]}, "guest_off_its_site_Å": 1.32, "largest_move_of_a_host_atom_Å": 0.41, "the_cell's_moment_μB": 0, "highest_filled_orbital": {"eV": -0.38, "percent_on_the_guest": 0}, "lowest_empty_orbital": {"eV": 2.26, "percent_on_the_guest": 10}}, "+3": {"nearest_atoms_Å": {"Si": [2.23, 2.33, 2.33, 2.38]}, "guest_off_its_site_Å": 0.14, "largest_move_of_a_host_atom_Å": 0.46, "the_cell's_moment_μB": 1, "moment_on_the_guest_μB": 0.22, "highest_filled_orbital": {"eV": 0.71, "percent_on_the_guest": 20}, "lowest_empty_orbital": {"eV": 1.79, "percent_on_the_guest": 19}}, "+2": {"nearest_atoms_Å": {"Si": [2.22, 2.22, 2.27, 2.3]}, "guest_off_its_site_Å": 0.1, "largest_move_of_a_host_atom_Å": 0.4, "the_cell's_moment_μB": 2, "moment_on_the_guest_μB": 0.45, "highest_filled_orbital": {"eV": 0.77, "percent_on_the_guest": 21}, "lowest_empty_orbital": {"eV": 1.9, "percent_on_the_guest": 21}}, "+1": {"nearest_atoms_Å": {"Si": [2.21, 2.21, 2.21, 2.22]}, "guest_off_its_site_Å": 0.01, "largest_move_of_a_host_atom_Å": 0.34, "the_cell's_moment_μB": 3, "moment_on_the_guest_μB": 0.68, "highest_filled_orbital": {"eV": 0.98, "percent_on_the_guest": 21}, "lowest_empty_orbital": {"eV": 2.15, "percent_on_the_guest": 18}}, "0": {"nearest_atoms_Å": {"Si": [2.14, 2.18, 2.18, 2.2]}, "guest_off_its_site_Å": 0.08, "largest_move_of_a_host_atom_Å": 0.32, "the_cell's_moment_μB": 2, "moment_on_the_guest_μB": 0.47, "highest_filled_orbital": {"eV": 1.38, "percent_on_the_guest": 21}, "lowest_empty_orbital": {"eV": 2.46, "percent_on_the_guest": 20}}, "-1": {"nearest_atoms_Å": {"Si": [2.12, 2.13, 2.15, 2.15]}, "guest_off_its_site_Å": 0.06, "largest_move_of_a_host_atom_Å": 0.27, "the_cell's_moment_μB": 1, "moment_on_the_guest_μB": 0.24, "highest_filled_orbital": {"eV": 1.64, "percent_on_the_guest": 22}, "lowest_empty_orbital": {"eV": 2.77, "percent_on_the_guest": 21}}, "-2": {"nearest_atoms_Å": {"Si": [2.1, 2.1, 2.1, 2.12]}, "guest_off_its_site_Å": 0.01, "largest_move_of_a_host_atom_Å": 0.23, "the_cell's_moment_μB": 0, "highest_filled_orbital": {"eV": 1.94, "percent_on_the_guest": 22}, "lowest_empty_orbital": {"eV": 3.65, "percent_on_the_guest": 1}}}}, "DD-RSH-CAM": {"moments_and_shares": "Hirshfeld's and Voronoi's, in our DFT code", "nearest_atoms_of_the_replaced_atom_Å": {"Si": [1.88, 1.88, 1.88, 1.89]}, "by_charge": {"+4": {"nearest_atoms_Å": {"C": [2.14, 2.14, 2.14], "Si": [2.29, 2.29, 2.29, 2.64, 2.64, 2.65]}, "guest_off_its_site_Å": 1.31, "largest_move_of_a_host_atom_Å": 0.42, "the_cell's_moment_μB": 0, "highest_filled_orbital": {"eV": -0.39, "percent_on_the_guest": 0}, "lowest_empty_orbital": {"eV": 2.51, "percent_on_the_guest": 10}}, "+3": {"nearest_atoms_Å": {"Si": [2.23, 2.33, 2.33, 2.38]}, "guest_off_its_site_Å": 0.14, "largest_move_of_a_host_atom_Å": 0.46, "the_cell's_moment_μB": 1, "moment_on_the_guest_μB": 0.21, "highest_filled_orbital": {"eV": 0.76, "percent_on_the_guest": 19}, "lowest_empty_orbital": {"eV": 2.09, "percent_on_the_guest": 18}}, "+2": {"nearest_atoms_Å": {"Si": [2.23, 2.24, 2.28, 2.32]}, "guest_off_its_site_Å": 0.1, "largest_move_of_a_host_atom_Å": 0.41, "the_cell's_moment_μB": 2, "moment_on_the_guest_μB": 0.44, "highest_filled_orbital": {"eV": 0.86, "percent_on_the_guest": 20}, "lowest_empty_orbital": {"eV": 2.24, "percent_on_the_guest": 20}}, "+1": {"nearest_atoms_Å": {"Si": [2.23, 2.23, 2.23, 2.24]}, "guest_off_its_site_Å": 0.01, "largest_move_of_a_host_atom_Å": 0.36, "the_cell's_moment_μB": 3, "moment_on_the_guest_μB": 0.66, "highest_filled_orbital": {"eV": 1.09, "percent_on_the_guest": 20}, "lowest_empty_orbital": {"eV": 2.48, "percent_on_the_guest": 17}}, "0": {"nearest_atoms_Å": {"Si": [2.15, 2.19, 2.2, 2.21]}, "guest_off_its_site_Å": 0.08, "largest_move_of_a_host_atom_Å": 0.33, "the_cell's_moment_μB": 2, "moment_on_the_guest_μB": 0.46, "highest_filled_orbital": {"eV": 1.47, "percent_on_the_guest": 20}, "lowest_empty_orbital": {"eV": 2.77, "percent_on_the_guest": 19}}, "-1": {"nearest_atoms_Å": {"Si": [2.13, 2.15, 2.16, 2.17]}, "guest_off_its_site_Å": 0.06, "largest_move_of_a_host_atom_Å": 0.29, "the_cell's_moment_μB": 1, "moment_on_the_guest_μB": 0.23, "highest_filled_orbital": {"eV": 1.72, "percent_on_the_guest": 21}, "lowest_empty_orbital": {"eV": 3.08, "percent_on_the_guest": 20}}, "-2": {"nearest_atoms_Å": {"Si": [2.11, 2.11, 2.12, 2.14]}, "guest_off_its_site_Å": 0.01, "largest_move_of_a_host_atom_Å": 0.24, "the_cell's_moment_μB": 0, "highest_filled_orbital": {"eV": 2.01, "percent_on_the_guest": 21}, "lowest_empty_orbital": {"eV": 3.85, "percent_on_the_guest": 1}}}}}, "structure": {"host": {"relaxed_in": "r²SCAN", "relaxed_by": "our DFT code", "cell": {"a": 3.078, "c": 10.077}, "sites": [["Si", "2a", 0, 0, 0], ["Si", "2b", "1/3", "2/3", 0.2501], ["C", "2a", 0, 0, 0.1874], ["C", "2b", "1/3", "2/3", 0.4381]], "starting_structure": "a calculated one from the Alexandria database"}, "defect_in_r²SCAN": {"supercell_vectors_Å": [[0.0, 0.0, 10.077], [9.233, 5.331, 0.0], [0.0, 10.662, 0.0]], "the_16_nearest_atoms_from_the_guest_by_charge_Å": {"+4": [["C", 1.53, 0.88, 1.21], ["C", 0.0, -1.77, 1.21], ["C", -1.53, 0.88, 1.21], ["Si", 0.0, -2.16, -0.65], ["Si", -1.87, 1.08, -0.65], ["Si", 1.87, 1.08, -0.64], ["Si", 0.0, 1.85, 1.9], ["Si", 1.6, -0.93, 1.9], ["Si", -1.61, -0.93, 1.9], ["C", 3.12, -0.02, -1.32], ["C", 1.55, 2.71, -1.32], ["C", 1.57, -2.7, -1.32], ["C", -1.55, 2.71, -1.32], ["C", -3.13, -0.02, -1.32], ["C", -1.58, -2.7, -1.32], ["Si", 0.0, 0.0, -3.43]], "+3": [["Si", 0.06, 0.04, -2.22], ["Si", 0.03, -2.11, 0.91], ["Si", -1.81, 1.09, 0.91], ["Si", 1.88, 1.09, 0.88], ["C", 0.04, -1.79, -2.47], ["C", -1.52, -2.65, 0.1], ["C", -3.06, 0.02, 0.1], ["C", -1.53, 0.94, -2.48], ["C", 1.59, -2.65, 0.09], ["C", -1.5, 2.7, 0.09], ["C", 3.13, 0.01, 0.09], ["C", 1.63, 0.95, -2.5], ["C", 1.58, 2.7, 0.09], ["C", 0.04, -1.78, 2.69], ["C", -1.52, 0.92, 2.69], ["C", 1.58, 0.91, 2.66]], "+2, not settled": [["Si", 1.76, 1.05, 0.81], ["Si", -0.06, -0.01, -2.2], ["Si", -0.12, -2.09, 0.82], ["Si", -1.87, 0.98, 0.82], ["C", 1.47, -2.66, 0.05], ["C", 3.07, -0.01, 0.05], ["C", -1.59, 2.64, 0.05], ["C", 1.52, 0.9, -2.53], ["C", 1.52, 2.72, 0.05], ["C", -0.06, -1.83, -2.53], ["C", -1.63, 0.9, -2.53], ["C", 1.52, 0.9, 2.63], ["C", -1.64, -2.73, 0.05], ["C", -3.19, -0.02, 0.05], ["C", -0.06, -1.81, 2.63], ["C", -1.61, 0.88, 2.63]], "+1, not settled": [["Si", -1.79, 1.04, 0.74], ["Si", 0.01, -2.07, 0.74], ["Si", 1.79, 1.03, 0.74], ["Si", 0.0, 0.0, -2.21], ["C", -1.57, -2.72, 0.0], ["C", -3.14, 0.0, 0.0], ["C", 1.57, 2.72, 0.0], ["C", 3.14, 0.0, 0.0], ["C", 1.57, -2.72, 0.0], ["C", -1.57, 2.72, 0.0], ["C", 1.58, 0.91, -2.57], ["C", 0.0, -1.81, 2.58], ["C", -1.57, 0.91, 2.58], ["C", 0.0, -1.82, -2.57], ["C", -1.58, 0.91, -2.58], ["C", 1.57, 0.91, 2.58]], "0, not settled": [["Si", 0.04, 0.03, -2.12], ["Si", 0.01, -1.99, 0.82], ["Si", -1.72, 1.01, 0.82], ["Si", 1.76, 1.01, 0.79], ["C", -1.54, -2.7, 0.06], ["C", -3.11, 0.02, 0.06], ["C", 0.02, -1.81, -2.55], ["C", 1.57, -2.7, 0.06], ["C", -1.55, 2.71, 0.06], ["C", -1.56, 0.93, -2.55], ["C", 1.59, 2.72, 0.06], ["C", 3.15, 0.02, 0.06], ["C", 1.62, 0.94, -2.56], ["C", 1.59, 0.92, 2.63], ["C", -1.57, 0.92, 2.66], ["C", 0.02, -1.82, 2.66]], "-1": [["Si", 1.69, 1.0, 0.75], ["Si", -0.03, -0.02, -2.11], ["Si", -0.1, -1.98, 0.75], ["Si", -1.76, 0.93, 0.76], ["C", 1.5, -2.71, 0.03], ["C", -1.61, 2.67, 0.03], ["C", 3.12, 0.0, 0.03], ["C", 1.56, 2.73, 0.03], ["C", 1.55, 0.9, -2.59], ["C", -0.04, -1.84, -2.58], ["C", -1.62, 0.9, -2.58], ["C", 1.56, 0.91, 2.63], ["C", -3.2, -0.01, 0.03], ["C", -0.04, -1.84, 2.62], ["C", -1.62, 0.9, 2.62], ["C", -1.62, -2.76, 0.03]], "-2": [["Si", -1.7, 0.99, 0.69], ["Si", 0.01, -1.96, 0.69], ["Si", 1.7, 0.98, 0.69], ["Si", 0.0, 0.0, -2.1], ["C", -1.57, -2.75, -0.01], ["C", 1.59, 2.74, -0.01], ["C", -3.16, 0.02, -0.01], ["C", 3.17, 0.01, -0.01], ["C", 0.0, -1.84, 2.58], ["C", -1.59, 0.92, 2.58], ["C", 1.59, 0.92, 2.58], ["C", -1.6, 2.74, -0.01], ["C", 1.57, -2.76, -0.01], ["C", 1.58, 0.91, -2.61], ["C", 0.0, -1.83, -2.62], ["C", -1.58, 0.91, -2.62]]}}}, "notes": {"on all the methods": ["Charges from +4 to −2 were calculated, in a supercell of 96 atoms whose images lie 10.1 Å apart. There, at one mean-value k-point, away from Γ, VASP relaxed 106 defect structures with PBEsol, and then, with r²SCAN, the best at each charge that the defect held. A relaxation stops, often at its first step in the second functional, once it is predicted to gain under 4 meV more in the first or 8 meV in the second (16 after its first step), and that gain is counted. One that runs out of steps may have up to 50 meV left. The size correction (after Kumagai and Oba) uses a static permittivity of 9.8 to 10.4 by axis. Of the structures in PBEsol, 36 began from random distortions on the reported site, at charges of +4, +3, +2, +1, 0, −1 and −2. Where PBEsol left other forms near the best there, the lowest few were relaxed in r²SCAN too. Last, four in PBEsol began from the best structure of a nearby charge. That stage found no clearly lower state that is counted. Each of two sites of C had its own search through the charges. The numbers here are for the site C2, on which the defect costs least in r²SCAN, to within 0.05 eV, at a charge of 0.", "The levels on the other site are only for information, and are from r²SCAN's energies in the first supercell, counted from HSE06's valence-band top. On C1 it costs 0.06 eV less in mid-gap, and has (+4/+3) at 0.35 eV; (+3/+2) at 0.78 eV; (+2/+1) at 1.01 eV; (+1/0) at 1.78 eV; (0/−1) at 2.31 eV; (−1/−2) at 2.90 eV.", "No charge more positive than +4 was calculated, though it may reach one, so a level may be missing, and the formation energy too high.", "Only the nearest neighbours are listed, so longer bonds may be left out.", "An element's sites are numbered in the order in which the structure lists them.", "Every value leaves out spin–orbit coupling, which in r²SCAN hardly changes the host's gap.", "The host was relaxed with its symmetry kept. On a coarser k-mesh that both codes took, VASP's gap with the supercell's PAW files differs from our DFT code's in HSE06 by +0.004 eV (+0.1%), and in DD-RSH-CAM by +0.027 eV (+0.8%).", "DD-RSH-CAM's share of exact exchange comes from the electronic permittivity in r²SCAN, and wasn't made self-consistent. Fitted to the screening in the random-phase approximation on r²SCAN's bands, its inverse range is 1.45 Å⁻¹.", "The search can still miss a lower structure. In 91 settled defects of a random sample, twelve further random starting structures at each charge that they held lowered the least energy at some Fermi level by over 0.1 eV in 11, in r²SCAN's first supercell. The median of those falls was 0.4 eV (17% of the gap), and the largest 1.9 eV. Counting unstable charges too, 27 of 424 states fell by over 0.1 eV. This record's values include no such further random structures.", "To scale any error here, 0.1 eV is 3.2% of this crystal's gap in HSE06. The tests and other runs of ours that the methods' notes cite mostly used earlier builds of the programs."], "on r²SCAN": ["Aligned by the mean electrostatic potential, HSE06's valence-band top lies 0.48 eV below r²SCAN's, and its conduction-band bottom 0.05 eV above r²SCAN's, whose gap is 2.61 eV with the supercell's settings. Unless it is said below, a deep level stays put while those edges move, so its depth changes by that edge's shift.", "With r²SCAN, VASP also relaxed the states that are stable or nearly so in a larger supercell, of 184 atoms whose images lie 13.0 Å apart, and corrected them likewise. That changed their energies by −0.19 eV at +4, −0.17 eV at +3, −0.03 eV at +2, −0.05 eV at +1, −0.03 eV at 0, +0.04 eV at −1 and −0.05 eV at −2. The results include those changes, while the structures and the relaxation that follows a capture are the first cell's. Any other charge takes the change of the nearest one that was repeated. Counting from the valence-band top, the first cell alone gave (+4/+3) at 0.23 eV; (+3/+2) at 0.49 eV; (+2/+1) at 1.02 eV; (+1/0) at 1.70 eV; (0/−1) at 2.31 eV; (−1/−2) at 2.97 eV. A still larger cell might move (+3/+2) by up to as much again, either way.", "At a charge of −2, it has 4 Si at 2.09 Å, where C had 4 Si at 1.89 Å. At a charge of −1, with one unpaired electron and 62% of the atoms' spin on one Zn and two Si, it has 4 Si at 2.10 to 2.13 Å, where C had 4 Si at 1.89 Å. At a charge of 0, with two unpaired electrons and 31% of the atoms' spin on one Zn, it has 4 Si at 2.12 to 2.18 Å, where C had 4 Si at 1.89 Å. At a charge of +1, with three unpaired electrons and 31% of the atoms' spin on one Zn, it has 4 Si at 2.20 Å, where C had 4 Si at 1.89 Å. At a charge of +2, with two unpaired electrons and 31% of the atoms' spin on one Zn, it has 4 Si at 2.20 to 2.27 Å, where C had 4 Si at 1.89 Å.", "Of that relaxation, 0.09 eV is the correction for the cell's size, mostly for the ions' polarisation beyond it. The motion and its forces are only those within the cell. By the forces that set off that motion, the phonons' mean energy is 79 meV, and so the Huang–Rhys factor is 4.4. That makes the band 0.39 eV wide at half its height in the cold, and 0.41 eV at 300 K. The two states' parabolas cross 1.4 eV up, which is the classical barrier to capture without light. Any error in HSE06's gap passes into these energies. Stiff modes rule the phonons' mean energy, so the Huang–Rhys factor is a lower bound. In our tests of an earlier version of this method in GaN, emission peaks were 0.15 to 0.9 eV too low, or 4 to 26% of its gap.", "The spin isn't settled, since in the first supercell, with no unpaired electrons the charge of +2 lies only about 0.08 eV higher than with two; and with one unpaired electron the charge of +1 lies only about 0.08 eV higher than with three; and with no unpaired electrons the charge of 0 lies only about 0.08 eV higher than with two. That near the valence-band top, and at so high a charge, (+4/+3) may not lie in the gap at all, given the error of the correction for the cell's size. That near the conduction-band bottom, and at so high a charge, (−1/−2) may not lie in the gap at all, given the error of the correction for the cell's size.", "The size correction reaches 2.9 eV in the first supercell, so the energy at a charge of +4 and +3 is less sure. The level (+4/+3) lies inside r²SCAN's own valence band, and would leave the gap if it moved with that edge to HSE06's. Its structure at a charge of +4 and +3 isn't described here, and may differ by bonds that are broken or made. HSE06 often makes so wide a gap too narrow, by a few tenths of an eV or, in the widest, by over 2 eV, so levels may lie further from one edge or both than is given, and one just inside the true gap may be missed. The edges' error also passes into the formation energies of charged states, and of those with a shallow or localised carrier.", "The chemical potentials rest on energies at 0 K in r²SCAN, by our DFT code, of the elements, the host and any competing phases, each relaxed within its symmetry and searched for lower magnetic states in small cells. Those phases were picked from lists of known and predicted crystals by earlier calculations and learned potentials' estimates, so one may have been missed. Unmeasured cells that seem to be only the host with a little of the guest weren't counted."], "on HSE06": ["Our DFT code then relaxed the perfect cell and ten of the defect's structures in HSE06, on the same lattice. The perfect cell's atoms hardly moved. The valence-band top and the gap of 3.14 eV are HSE06's by our DFT code for the crystal's own cell, whose atoms were relaxed likewise, but on a k-mesh and with its symmetry kept. That hardly changed the gap.", "At each structure's end our DFT code searched for a lower electronic state, with the net spin free. The atoms were held in that search, so it can miss a state that is lower only once they have moved. For the states that count it found none more than 0.03 eV lower.", "With r²SCAN, VASP also relaxed the states that are stable or nearly so in a larger supercell, of 184 atoms whose images lie 13.0 Å apart, and corrected them likewise. That changed their energies by −0.19 eV at +4, −0.17 eV at +3, −0.03 eV at +2, −0.05 eV at +1, −0.03 eV at 0, +0.04 eV at −1 and −0.05 eV at −2. HSE06 wasn't run in that cell, and its energies at those charges are given the same changes. A still larger cell might move a level by up to as much again, either way. Any other charge takes the change of the nearest one that was repeated.", "As the Fermi level rises through the gap, the defect's charge goes from +4 to +3, then +2, then +1, then 0, then −1, then −2. (+4/+3) lies 0.40 eV above the valence-band top and 2.74 eV below the conduction-band bottom. (+3/+2) lies 0.59 eV above the valence-band top and 2.55 eV below the conduction-band bottom. (+2/+1) lies 0.91 eV above the valence-band top and 2.23 eV below the conduction-band bottom. (+1/0) lies 1.62 eV above the valence-band top and 1.52 eV below the conduction-band bottom. (0/−1) lies 2.27 eV above the valence-band top and 0.87 eV below the conduction-band bottom. (−1/−2) lies 2.75 eV above the valence-band top and 0.39 eV below the conduction-band bottom.", "At a charge of −2, it has 4 Si at 2.11 Å, where C had 4 Si at 1.89 Å. At a charge of −1, with one unpaired electron and 55% of the atoms' spin on one Zn and two Si, it has 4 Si at 2.12 to 2.15 Å, where C had 4 Si at 1.89 Å. At a charge of 0, with two unpaired electrons and 56% of the atoms' spin on one Zn and three Si, it has 4 Si at 2.14 to 2.20 Å, where C had 4 Si at 1.89 Å. At a charge of +1, with three unpaired electrons, it has 4 Si at 2.21 Å, where C had 4 Si at 1.89 Å. At a charge of +2, with two unpaired electrons and 46% of the atoms' spin on one Zn and two Si, it has 4 Si at 2.22 to 2.30 Å, where C had 4 Si at 1.89 Å.", "The defect's own relaxation in HSE06 gained 0.01 eV at +4, 0.02 eV at +3, 0.03 eV at +2, 0.00 eV at +1, 0.02 eV at 0, 0.02 eV at −1 and 0.02 eV at −2.", "At a charge of 0 the defect can capture a hole from the valence-band top, which frees 1.62 eV. The atoms then move, by 0.9 amu^½ Å in mass-weighted distance, and give 0.32 eV to phonons, so the emission peaks at 1.30 eV. Of that relaxation, 0.10 eV is the correction for the cell's size, mostly for the ions' polarisation beyond it. The motion and its forces are only those within the cell. By the forces that set off that motion, the phonons' mean energy is 82 meV, and so the Huang–Rhys factor is 3.9. That makes the band 0.38 eV wide at half its height in the cold, and 0.40 eV at 300 K. The two states' parabolas cross 1.3 eV up, which is the classical barrier to capture without light. Any error in HSE06's gap passes into these energies. Stiff modes rule the phonons' mean energy, so the Huang–Rhys factor is a lower bound. This hybrid's light, as it's calculated here, wasn't checked against measurement.", "The charge +3 is stable by only 0.09 eV, which is within this method's error, so it may not be stable at all. HSE06 often makes so wide a gap too narrow, by a few tenths of an eV or, in the widest, by over 2 eV, so levels may lie further from one edge or both than is given, and one just inside the true gap may be missed."], "on DD-RSH-CAM": ["Our DFT code then relaxed the perfect cell and ten of the defect's structures in DD-RSH-CAM, on the same lattice. The perfect cell's atoms hardly moved. The valence-band top and the gap of 3.34 eV are DD-RSH-CAM's by our DFT code for the crystal's own cell, whose atoms were relaxed likewise, but on a k-mesh and with its symmetry kept. That hardly changed the gap. DD-RSH-CAM's share of exact exchange falls from 100% at short range to 15% at long range, which is the inverse of the crystal's electronic permittivity, and is half way between at 0.3 Å.", "At each structure's end our DFT code searched for a lower electronic state, with the net spin free. The atoms were held in that search, so it can miss a state that is lower only once they have moved. For the states that count it found none more than 0.03 eV lower.", "With r²SCAN, VASP also relaxed the states that are stable or nearly so in a larger supercell, of 184 atoms whose images lie 13.0 Å apart, and corrected them likewise. That changed their energies by −0.19 eV at +4, −0.17 eV at +3, −0.03 eV at +2, −0.05 eV at +1, −0.03 eV at 0, +0.04 eV at −1 and −0.05 eV at −2. DD-RSH-CAM wasn't run in that cell, and its energies at those charges are given the same changes. A still larger cell might move a level by up to as much again, either way. Any other charge takes the change of the nearest one that was repeated.", "As the Fermi level rises through the gap, the defect's charge goes from +4 to +3, then +2, then +1, then 0, then −1, then −2. (+4/+3) lies 0.55 eV above the valence-band top and 2.79 eV below the conduction-band bottom. (+3/+2) lies 0.80 eV above the valence-band top and 2.54 eV below the conduction-band bottom. (+2/+1) lies 1.12 eV above the valence-band top and 2.22 eV below the conduction-band bottom. (+1/0) lies 1.83 eV above the valence-band top and 1.51 eV below the conduction-band bottom. (0/−1) lies 2.47 eV above the valence-band top and 0.87 eV below the conduction-band bottom. (−1/−2) lies 2.94 eV above the valence-band top and 0.40 eV below the conduction-band bottom.", "That puts (+4/+3) 2.89 eV, (+3/+2) 2.51 eV, (+2/+1) 2.14 eV, (+1/0) 1.41 eV, (0/−1) 0.76 eV and (−1/−2) 0.26 eV below HSE06's conduction-band bottom.", "At a charge of −2, it has 4 Si at 2.11 to 2.14 Å, where C had 4 Si at 1.89 Å. At a charge of −1, with one unpaired electron and 55% of the atoms' spin on one Zn and two Si, it has 4 Si at 2.13 to 2.17 Å, where C had 4 Si at 1.89 Å. At a charge of 0, with two unpaired electrons and 56% of the atoms' spin on one Zn and three Si, it has 4 Si at 2.15 to 2.21 Å, where C had 4 Si at 1.89 Å. At a charge of +1, with three unpaired electrons, it has 4 Si at 2.23 Å, where C had 4 Si at 1.89 Å. At a charge of +2, with two unpaired electrons and 45% of the atoms' spin on one Zn and two Si, it has 4 Si at 2.23 to 2.32 Å, where C had 4 Si at 1.89 Å.", "The defect's own relaxation in DD-RSH-CAM gained 0.03 eV at +4, 0.03 eV at +3, 0.05 eV at +2, 0.01 eV at +1, 0.05 eV at 0, 0.05 eV at −1 and 0.05 eV at −2.", "At a charge of 0 the defect can capture a hole from the valence-band top, which frees 1.83 eV. The atoms then move, by 0.9 amu^½ Å in mass-weighted distance, and give 0.30 eV to phonons, so the emission peaks at 1.53 eV. Of that relaxation, 0.10 eV is the correction for the cell's size, mostly for the ions' polarisation beyond it. The motion and its forces are only those within the cell. By the forces that set off that motion, the phonons' mean energy is 82 meV, and so the Huang–Rhys factor is 3.6. That makes the band 0.37 eV wide at half its height in the cold, and 0.38 eV at 300 K. The two states' parabolas cross 1.9 eV up, which is the classical barrier to capture without light. Any error in DD-RSH-CAM's gap passes into these energies. Stiff modes rule the phonons' mean energy, so the Huang–Rhys factor is a lower bound. This hybrid's light, as it's calculated here, wasn't checked against measurement."]}, "run_times": ["HSE06 single point, with a search for lower states, in our DFT code (96 atoms): 147 s on 8 vCPUs (AMD EPYC).", "HSE06 relaxation, with a search for lower states, in our DFT code, 10 runs (96 atoms): 65 to 1,283 s each on 8 vCPUs (AMD EPYC, Intel Xeon).", "HSE06 band edges of the host in our DFT code, 2 runs (8 atoms): 6 to 9 s each on 16 vCPUs (AMD EPYC).", "HSE06 relaxation of the host's own cell in our DFT code (8 atoms): 11 s on 8 vCPUs (AMD EPYC).", "HSE06 relaxation, with a search for lower states, in our DFT code (96 atoms): 24 s on one H200.", "DD-RSH-CAM single point, with a search for lower states, in our DFT code (96 atoms): 237 s on 8 vCPUs (AMD EPYC).", "DD-RSH-CAM relaxation, with a search for lower states, in our DFT code, 11 runs (96 atoms): 75 to 2,142 s each on 8 vCPUs (AMD EPYC, Intel Xeon).", "DD-RSH-CAM band edges of the host in our DFT code, 2 runs (8 atoms): 7 to 9 s each on 16 vCPUs (AMD EPYC).", "DD-RSH-CAM relaxation of the host's own cell in our DFT code (8 atoms): 19 s on 8 vCPUs (AMD EPYC).", "HSE06 single point, with a search for lower states, in our DFT code (96 atoms): 13 s on one H200.", "DD-RSH-CAM single point, with a search for lower states, in our DFT code (96 atoms): 21 s on one H200.", "HSE06 single point of a reference in our DFT code, 2 runs (2 to 4 atoms): 16 to 23 s each on 8 vCPUs (AMD EPYC).", "r²SCAN single point, with a search for lower states, in our DFT code, 8 runs (96 atoms): 29 to 108 s each on 8 vCPUs (AMD EPYC, Intel Xeon).", "r²SCAN single point of a reference in our DFT code, 2 runs (2 to 4 atoms): 4 s each on 8 vCPUs (AMD EPYC).", "G₀W₀ of the host in our DFT code (8 atoms): 7 s on 16 vCPUs (AMD EPYC).", "G₀W₀ of a doped supercell in our DFT code, 2 runs (96 atoms): 33 to 78 s each on 16 vCPUs (AMD EPYC, Intel Xeon)."]}